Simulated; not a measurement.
{"formula": "AgPuF6", "space_group": "R-3", "property": "relaxed structure and formation energy", "method": {"name": "r²SCAN", "program": "dft", "known_error": "On compounds of Pa to Cm in our tests, with or without rVV10, it missed over 50 measured formation enthalpies by 0.07 to 0.08 eV per atom and 147 volumes by 2.2% on average."}, "notes": ["DFT took every step of the relaxation. No distortion of lower symmetry was looked for, except any that an order of spins or orbitals brings, so the crystal may be unstable against one.", "The values with spin–orbit coupling rest on a further run, with no atom moved and the spins started along c. All the others leave it out. With Pa to Cm we haven't tested the coupling's effect on the formation energy against measurement, and it can differ much between functionals and between programs.", "The hull is built from a list of measured and predicted phases of these elements, in the same method. Most of those were relaxed by a learned potential and then loosely by DFT, which in a few left the potential's cell as it was.", "In our tests the cohesive energies of 22 transition metals missed by 0.4 eV per atom on average, and a compound carries its elements' errors in proportion.", "In our tests the cohesive energies of Th to Cm missed by up to 1 eV per atom.", "The density takes Pu's mass number as 244.", "The formation energy is relative to fcc Ag, distorted δ-Pu (not its usual form, antiferromagnetic in r²SCAN, unlike the real metal) and F₂ molecules.", "A partly filled 5f shell has several states in r²SCAN, and a calculation can end in one that is up to 0.1 eV per atom above the lowest, with another gap and another ranking of the magnetic orders.", "The moments on plutonium are the spins alone, without the orbital moment, which opposes the spin and is usually as large or larger. The real moments on plutonium, and their order, may be quite different, or they may vanish.", "Plutonium has no stable isotope, so this crystal is radioactive.", "r²SCAN can choose the wrong magnetic order, or give one to a crystal that really has none."], "caution": "Some of these results are doubtful; see the notes after them.", "values": {"formation_energy_eV_per_atom": -2.876, "energy_above_hull_meV_per_atom": 57, "cohesive_energy_eV_per_atom": 4.3, "band_gap_eV": 0.58, "gap_is_direct": true, "least_direct_gap_eV": 0.58, "density_g_per_cm3": 5.25, "volume_Å3_per_atom": 18.43, "magnetic_order": "ferromagnetic", "kind_of_order_is_decided_in_this_method": false, "net_moment_μB_per_formula_unit": 3.0, "formation_energy_with_spin_orbit_eV_per_atom": -2.919, "band_gap_with_spin_orbit_eV": 0.62, "dimensions_of_bonding": 3, "is_polar": false, "nearest_neighbours_Å": {"Pu–F": 2.08, "Ag–F": 2.35}, "neighbours": {"Ag": "6 F at 2.35 Å [AgF₆ octahedron, angles 84 to 96°]", "Pu": "6 F at 2.08 Å [PuF₆ octahedron]", "F": "1 Pu at 2.08 Å and 1 Ag at 2.35 Å"}, "lowest_mixture_of_other_formulas": [{"formula": "PuF4", "space_group": "C2/c", "share_of_atoms": 0.625, "formation_energy_eV_per_atom": -3.897, "structure_is_from": "the Materials Project"}, {"formula": "AgF2", "space_group": "Pbca", "share_of_atoms": 0.375, "formation_energy_eV_per_atom": -1.328, "structure_is_from": "the Materials Project"}], "energy_above_that_mixture_meV_per_atom": 57, "lower_form_from_a_second_start": {"space_group": "Fm-3m", "cell": {"a": 8.824}, "sites": [["Ag", "4a", 0, 0, 0], ["Pu", "4b", 0.5, 0.5, 0.5], ["F", "24e", 0.2639, 0, 0]]}}, "structure": {"cell": {"a": 5.597, "c": 16.298}, "sites": [["Ag", "3a", 0, 0, 0], ["Pu", "3b", 0, 0, 0.5], ["F", "18f", 0.0146, 0.3874, 0.2416]], "relaxed_in": "r²SCAN", "before_relaxation": {"source": "a calculated one from the Alexandria database", "space_group": "R-3", "cell": {"a": 5.655, "c": 16.318}, "sites": [["Ag", "3a", 0, 0, 0], ["Pu", "3b", 0, 0, 0.5], ["F", "18f", 0.0187, 0.3859, 0.242]]}}, "notes_on_the_results": {"notes": ["Another state ties with parallel spins, which are shown by convention.", "A second start reached a lower form with another magnetic state, so the kind of order isn't decided.", "The lowest orders that were compared lie within 1 meV per magnetic atom of each other, so in this method the crystal would order only below about 10 K, if at all, unless other pairs of spins couple more strongly.", "Through its 6 F, Ag shares corners with 6 Pu. Through its 6 F, Pu shares corners with 6 Ag.", "Started from a learned potential's guess instead, DFT relaxes the crystal into another form, with space group Fm-3m and 21.47 Å³ per atom, which is 3 meV per atom lower. That form is antiferromagnetic, with moments of up to 2.83 μB within atomic spheres.", "Neighbours in that form: Ag has 6 F at 2.33 Å [AgF₆ octahedron]. Pu has 6 F at 2.08 Å [PuF₆ octahedron]. F has 1 Pu at 2.08 Å and 1 Ag at 2.33 Å.", "The other values and the later notes are of the crystal, and not of that form.", "Another structure of this formula, one built by analogy with a form of AgUF₆, in space group P4_2/mcm, lies 9 meV per atom below the crystal. That structure has a formation energy of −2.885 eV per atom and 15.3 Å³ per atom, and is listed with 16 atoms in its primitive cell. On its own mesh of k-points, that structure's gap is 0.7 eV in r²SCAN (a full calculation may find another magnetic order, and a gap that differs by about 1 eV).", "The magnetic order is undecided, since the lowest states are too close to rank with confidence.", "The gap depends on the order: in r²SCAN and on the same k-points, another state, with opposed spins and no net moment, has a gap that is 0.07 eV wider.", "The band gap is direct, at the zone-boundary point k = (0, 0.5, 1). Both edges of the gap belong to the majority spin. r²SCAN puts the filled 5f levels of plutonium too high and the empty ones too low, so the real gap may be much wider than r²SCAN's, as it was by 1.5 to 2 eV in our tests of three dioxides. Here k is in the reciprocal axes of the conventional cell.", "Spin–orbit coupling changes the gap by at most a third, and on average narrows the direct gaps by under a third of the least one, so the bands are taken not to be inverted by it."]}, "run_times": {"relaxation_and_ground_state": ["The learned potential PET-OMat, first guess at the structure, which DFT may not use (8 atoms): 9 s on 4 vCPUs (AMD EPYC).", "r²SCAN single point, 12 runs: from 5 s (8 atoms, 98 k-points, light settings) to 90 s (8 atoms, 320 k-points, spin-polarised) on 4 vCPUs, summing to 6.2 min.", "r²SCAN single point, 21 runs: from 19 s (8 atoms, 5×5×5 k-mesh, light settings) to 5.8 min (16 atoms, 108 k-points, spin-polarised) on 16 vCPUs, summing to 30 min.", "r²SCAN relaxation, 9 runs (spin-polarised): from 38 s (8 atoms, 5×5×5 k-mesh, 7 steps) to 18 min (16 atoms, 60 k-points, 17 steps) on 16 vCPUs, summing to 39 min.", "r²SCAN relaxation (8 atoms, 4×4×4 k-mesh, spin-polarised, 4 steps): 52 s on 4 vCPUs (Intel Xeon).", "r²SCAN relaxation (16 atoms, 108 k-points, spin-polarised, 2 steps): 2.8 min on 32 vCPUs (Intel Xeon).", "r²SCAN single point with band energies, 2 runs (8 atoms, 392 k-points, spin-polarised): 26 s (bands at 23 k-points) and 28 s (bands at 141 k-points) on 16 vCPUs (AMD EPYC).", "r²SCAN single point with band energies (8 atoms, 98 k-points, bands at 15 k-points, spin-polarised): 49 s on 4 vCPUs (Intel Xeon).", "r²SCAN+SOC single point with band energies, 2 runs (8 atoms, 98 k-points): 36 s (bands at 15 k-points) and 67 s (with a search for the band edges over many further k-points) on 16 vCPUs (AMD EPYC).", "Together these used 21 vCPU-hours."]}}